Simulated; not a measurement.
{"material": "GaN with Lu on 33.3% of the cation sites, as a (0001) film at 0% biaxial strain", "series": ["GaN with 16 X on cation sites, in a cell of 48 formula units, as a film at 0% strain: the element X changes", "GaN with n Lu on cation sites, in a cell of 48 formula units, as a film at 0% strain: the number n changes", "GaN with 16 Lu on cation sites, in a cell of 48 formula units, as a film: the strain changes"], "method": "Plane-wave PAW DFT in our DFT code, with static nuclei, in a neutral periodic cell of 48 formula units, Ga32Lu16N48. Structures were searched with the learned potential PET-MAD, which also proposed the steps, and relaxed on r²SCAN+rVV10's forces at the k-point (¼, ¼, ¼). Values in r²SCAN, PBEsol and LDA are each relaxed again in that functional, on its own lattice, and HSE06's are single points on the r²SCAN+rVV10 structures. Energies, gaps and charges are taken on four k-points that include Γ, after a search for lower electronic states, which also tries spin in the main method, and in the others if the gap is narrow. A gap is between the last filled and the first empty level there, a defect's included. The smooth cutoff is centred at 570 eV, or 510 eV in HSE06. The film is a bulk cell with no surfaces, whose plane is held at this strain from the same composition's stress-free wurtzite phase (positive is tensile). Its height is free. The cations are in one fixed quasi-random arrangement. Coordinations are Hoppe's effective ones, with their weighted bond lengths. The layered structure is the wurtzite's own cell, relaxed with each column's mean buckling held at zero, so it needn't be a minimum. Two cells' levels are lined up by the mean electrostatic potential at their N atoms. There is no vibrational, surface or interface energy.", "known_errors": ["The checks against measurements give mean differences, for r²SCAN+rVV10 unless another method is named. Our marks were set beforehand. A value's is in brackets, and changes between compositions or stresses have to be within 50% of their size, with 80% going the right way.", "The lattice constant a, against AlScN and GaScN films: 0.8% off on 13 values (mark 1%); the changes are 31% off; 9 of 9 go the right way. This met our marks.", "The ratio c/a, against AlScN, AlBN, GaScN and ZnMgO films: 0.9% off on 20 values (mark 1.5%); the changes are 33% off; 12 of 12 go the right way. This met our marks.", "The HSE06 gap, against AlScN, AlBN, AlYN and ZnMgO films: 12% off on 13 values (mark 10%); the changes are 39% off; 7 of 8 go the right way. This missed our marks.", "The dopant's share past which rock salt is lower than wurtzite, against where it first appears in films: 33% off on 4 values (mark 25%). This missed our marks. It's 49% against 35 to 40% in AlScN, 37% against 58% in ZnMgO, and 19% against 30% in AlCrN.", "Other dopants weren't checked, nor the effects of vacancies or strain.", "VASP's r²SCAN+rVV10 differs by 1% on 7 energies (of 339 meV per formula unit on average).", "In undoped crystals, on 33 energies (of 350 meV per formula unit on average), the differences from the RPA are 3% for r²SCAN+rVV10, 5% for r²SCAN, 9% for PBEsol, 6% for LDA and 4% for HSE06.", "A doped cell's stress-free phases are searched twice, the second time harder. So a lower form may remain.", "Another quasi-random arrangement of the dopants changed 36 energies between phases by 5% on average, and 27 meV per formula unit at most."], "energy_over_the_wurtzite_phase_meV_per_formula_unit": {"layered hexagonal (held flat)": {"r²SCAN+rVV10": 342.5, "r²SCAN": 342.3, "PBEsol": 323.7, "LDA": 338.2, "HSE06": 358.8, "methods_agree_on_the_sign": "yes"}}, "lowest_of_these": {"r²SCAN+rVV10": "wurtzite", "r²SCAN": "wurtzite", "PBEsol": "wurtzite", "LDA": "wurtzite", "HSE06": "wurtzite"}, "changes": {"from": "GaN with Lu on 33.3% of the cation sites, stress-free", "the layered hexagonal (held flat) phase's energy over the wurtzite phase's, in meV per formula unit": {"r²SCAN+rVV10": 105.5, "r²SCAN": 95.4, "PBEsol": 106.2, "LDA": 116.3, "HSE06": 112.3, "methods_agree_on_the_sign": "yes"}, "the wurtzite phase's gap, in eV": {"r²SCAN+rVV10": 0.0, "r²SCAN": 0.0, "PBEsol": 0.0, "LDA": 0.0, "HSE06": 0.0, "methods_agree_on_the_sign": "too close to tell"}, "the wurtzite phase's last filled and first empty levels, in eV": {"HSE06": [0.0, 0.0]}}, "phases": {"wurtzite": {"search": "PET-MAD relaxed 17 starts, of which 17 kept this phase, and r²SCAN+rVV10 refined 1.", "r²SCAN+rVV10": {"a_A": 3.358, "c_A": 5.262, "c_over_a": 1.567, "mean_u": 0.3874, "least_and_most_buckling_of_a_column_A": [0.39, 0.7], "volume_per_cation_site_A3": 25.69, "by_element": {"Ga": {"coordination": 4.0, "bond_A": 1.969, "bader_charge_e": 1.63}, "Lu": {"coordination": 4.0, "bond_A": 2.168, "bader_charge_e": 1.94}, "N": {"coordination": 3.7, "bond_A": 2.012, "bader_charge_e": -1.73}}, "mean_stress_in_the_plane_GPa": 0.0}, "r²SCAN": {"a_A": 3.365, "c_A": 5.28}, "PBEsol": {"a_A": 3.359, "c_A": 5.266}, "LDA": {"a_A": 3.327, "c_A": 5.216}, "gap_eV": {"r²SCAN+rVV10": 2.42, "r²SCAN": 2.42, "PBEsol": 1.99, "LDA": 2.2, "HSE06": 3.22}}, "layered hexagonal (held flat)": {"r²SCAN+rVV10": {"a_A": 3.358, "c_A": 5.013, "c_over_a": 1.493, "mean_u": 0.5, "least_and_most_buckling_of_a_column_A": [0.0, 0.0], "volume_per_cation_site_A3": 24.47, "by_element": {"Ga": {"coordination": 3.2, "bond_A": 1.88, "bader_charge_e": 1.65}, "Lu": {"coordination": 4.2, "bond_A": 2.146, "bader_charge_e": 1.94}, "N": {"coordination": 3.0, "bond_A": 1.931, "bader_charge_e": -1.75}}, "mean_stress_in_the_plane_GPa": -16.8}, "r²SCAN": {"a_A": 3.365, "c_A": 5.077}, "PBEsol": {"a_A": 3.359, "c_A": 5.0}, "LDA": {"a_A": 3.327, "c_A": 4.936}, "gap_eV": {"r²SCAN+rVV10": 1.91, "r²SCAN": 1.89, "PBEsol": 1.48, "LDA": 1.71, "HSE06": 2.71}, "last_filled_and_first_empty_levels'_shifts_from_the_wurtzite_phase_eV": {"HSE06": [0.72, 0.21]}}}, "r²SCAN+rVV10_structure_of_the_wurtzite_phase": {"cell_A": [[10.073, 0.0, 0.0], [0.0, 11.632, 0.0], [0.0, 0.0, 10.524]], "fractional_positions": {"Ga": "0.9986 0.0124 0.9978; 0.1674 0.2425 0.9992; 0.9974 0.1590 0.2499; 0.9924 0.0085 0.5031; 0.1505 0.2552 0.5020; 0.9937 0.1708 0.7511; 0.1636 0.4132 0.7528; 0.9914 0.6706 0.2595; 0.1539 0.9250 0.2579; 0.9898 0.4949 0.5113; 0.9943 0.6697 0.7444; 0.1590 0.9214 0.7498; 0.3329 0.1693 0.2633; 0.5083 0.4067 0.2598; 0.5134 0.2482 0.4996; 0.3389 0.4950 0.0091; 0.5022 0.7470 0.9970; 0.5144 0.9198 0.2589; 0.5142 0.7500 0.5062; 0.5052 0.9116 0.7448; 0.8320 0.2462 0.9971; 0.6721 0.1598 0.2597; 0.6760 0.9968 0.5041; 0.8326 0.2484 0.5050; 0.6754 0.1635 0.7456; 0.8310 0.4131 0.7499; 0.6576 0.4984 0.9978; 0.8388 0.9206 0.2584; 0.6793 0.5017 0.5066; 0.8296 0.7510 0.5071; 0.6740 0.6692 0.7489; 0.8404 0.9229 0.7454", "Lu": "0.1586 0.4082 0.2382; 0.9951 0.4947 0.9794; 0.1537 0.7579 0.0060; 0.1562 0.7537 0.4922; 0.3330 0.9978 0.0121; 0.5026 0.2547 0.0066; 0.3386 0.9999 0.4790; 0.3281 0.1626 0.7351; 0.5080 0.4172 0.7402; 0.3403 0.6721 0.2388; 0.3325 0.4936 0.4869; 0.3336 0.6694 0.7553; 0.6698 0.0003 0.9957; 0.8301 0.4107 0.2494; 0.8285 0.7563 0.9910; 0.6710 0.6685 0.2507", "N": "0.9968 0.0016 0.1877; 0.1656 0.2262 0.1868; 0.9928 0.1684 0.4385; 0.1416 0.4131 0.4421; 0.9995 0.0089 0.6888; 0.1449 0.2571 0.6873; 0.9991 0.1744 0.9387; 0.1833 0.4058 0.9474; 0.9930 0.5174 0.1831; 0.1521 0.7603 0.2170; 0.9777 0.6544 0.4465; 0.1448 0.9316 0.4391; 0.9978 0.4994 0.7041; 0.1523 0.7583 0.7012; 0.9948 0.6676 0.9258; 0.1531 0.9321 0.9357; 0.3376 0.0004 0.2281; 0.5040 0.2416 0.2142; 0.3301 0.1895 0.4528; 0.5246 0.4105 0.4487; 0.3335 0.9800 0.6889; 0.5171 0.2386 0.6847; 0.3280 0.1686 0.9404; 0.4960 0.4281 0.9427; 0.3477 0.4855 0.2036; 0.5099 0.7708 0.1801; 0.3494 0.6769 0.4475; 0.5265 0.9075 0.4423; 0.3185 0.4935 0.6906; 0.5181 0.7516 0.6900; 0.3348 0.6608 0.9701; 0.4989 0.9019 0.9292; 0.6734 0.0011 0.2038; 0.8338 0.2323 0.1847; 0.6733 0.1611 0.4459; 0.8327 0.4114 0.4562; 0.6717 0.9989 0.6926; 0.8334 0.2498 0.6908; 0.6758 0.1724 0.9296; 0.8106 0.4062 0.9380; 0.6530 0.4920 0.1837; 0.8457 0.7633 0.1964; 0.6721 0.6643 0.4550; 0.8375 0.9165 0.4469; 0.6872 0.5107 0.6901; 0.8344 0.7567 0.6954; 0.6539 0.6576 0.9370; 0.8499 0.9305 0.9283"}}, "run_times": ["one phase's search with PET-MAD, and its r²SCAN+rVV10 relaxations in our DFT code (96 atoms): 214 s on 4 vCPUs (AMD EPYC).", "one phase's search with PET-MAD, and its r²SCAN+rVV10 relaxations in our DFT code (96 atoms): 116 s on 8 vCPUs (AMD EPYC).", "one phase's r²SCAN+rVV10 relaxations in our DFT code as a clamped film, with starts and steps from PET-MAD (96 atoms): 185 s on 8 vCPUs (AMD EPYC).", "one route's r²SCAN+rVV10 relaxations and elastic bands in our DFT code, with starts and steps from PET-MAD (96 atoms): 1,003 s on 8 vCPUs (AMD EPYC 9755).", "r²SCAN+rVV10 single points in our DFT code, with a search for lower electronic states and Bader charges (96 atoms): 668 s on 8 vCPUs (AMD EPYC 9755).", "the phases, bands and saddle relaxed again in r²SCAN, in our DFT code, with steps from PET-MAD (96 atoms): 1,139 s on 8 vCPUs (AMD EPYC 9755).", "r²SCAN single points in our DFT code, with a search for lower electronic states (96 atoms): 115 s on 8 vCPUs (AMD EPYC 9755).", "the phases, bands and saddle relaxed again in PBEsol, in our DFT code, with steps from PET-MAD (96 atoms): 637 s on 8 vCPUs (AMD EPYC 9755).", "PBEsol single points in our DFT code, with a search for lower electronic states (96 atoms): 140 s on 8 vCPUs (AMD EPYC 9755).", "the phases, bands and saddle relaxed again in LDA, in our DFT code, with steps from PET-MAD (96 atoms): 968 s on 8 vCPUs (AMD EPYC 9755).", "LDA single points in our DFT code, with a search for lower electronic states (96 atoms): 88 s on 8 vCPUs (AMD EPYC 9755).", "HSE06 single points in our DFT code, with a search for lower electronic states (96 atoms): 38 s on one H100."]}